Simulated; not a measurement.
{"material": "amorphous SiO₂/largely crystalline HfO₂ with an oxide layer of 75% Pm and 25% Sn", "family": "dipole layers between amorphous silica and largely crystalline hafnia", "design": {"dopant": "Sn", "codopant": "Pm", "share": 75}, "added_cations_1e14_per_cm2": {"Pm": 5.44, "Sn": 1.81}, "method": "Learned potentials made this structure. NEP89 quenched the two films, and PET-MAD relaxed them, and then, with every mass set to 25 u, melted the middle of the stack at 5000 K, held it at 3200 K for 4.5 ps, cooled it to 1400 K in 9 ps and then to 100 K, and relaxed it. r²SCAN in our DFT code at 500 eV (PAW, Γ point, dipole correction) then relaxed it for up to 12 steps, towards 0.12 eV/Å. Atoms tagged 0 stayed where the potentials put them, and those tagged 2 moved as one body. The undoped stacks' and crystalline oxides' values were calculated beforehand in our DFT code, with the same PAW files. A threshold shift is the vacuum step of a blank, which is the same stack with a layer of HfO₂, less this stack's. The learned potential is poor for open 4f shells, so it melted La in place of Pm, and only the DFT relaxation tells the two apart. There Pm is trivalent, with its 4f electrons held in the core, so their levels are left out of the gap.", "check_against_measurements": "This method missed its check: for six elements, differences between mean shifts were 0.32 V off, where 0.25 was allowed and predicting no change gives 0.44. That supports a large change's direction, and not its size. The other quantities are unchecked. No measured shift was compared for Pm. No measured shift was compared for Sn.", "limits": "There is no silicon channel, gate metal or fixed charge, and the layer was put at the interface by hand. The potentials have no explicit long-range electrostatics. PET-MAD's energies favour large dipoles more than r²SCAN's do, so it probably exaggerates differences between layers. The slab's free faces can set its gap. The melt's height is fixed by an assumed volume for each oxide, which the added thickness mostly repeats.", "note": "This is one small glass. Its step scatters from glass to glass by 0.6 to 1.2 V, depending on the layer, so only the mean of many is a prediction. A state's shares are as our DFT code divides it among the atoms, and another division would give other shares.", "caution": "Some of these results are doubtful; see the notes after them.", "zero_of_the_shifts": "The blank only adds HfO₂ to HfO₂, which should shift nothing, yet its vacuum step lies 0.26 ± 0.05 V from that of the stack with no layer, for an unknown cause. So the zero of these shifts is unsure by about that much, and those from the blank were mostly more negative than the measured ones.", "threshold_shift_of_all_cells_V": {"mean": -0.425, "standard_error": 0.08, "cells": 123, "mean_from_the_stack_with_no_layer": -0.168}, "r2SCAN": {"vacuum_step_hafnia_less_silica_eV": -1.535, "slab_gap_eV": 3.626, "highest_filled_state_shares": {"O": 0.95, "Si": 0.03, "Hf": 0.01, "Pm": 0.01, "Sn": 0.0}, "lowest_empty_state_shares": {"O": 0.39, "Si": 0.0, "Hf": 0.61, "Pm": 0.0, "Sn": 0.0}, "threshold_shift_V": 0.988, "largest_force_left_eV_per_angstrom": 0.086, "dopants": {"Pm": {"effective_coordination_number": 4.91, "oxygen_bond_angstrom": 2.358, "share_of_its_oxygens_on_Si": 0.5, "share_of_its_oxygens_on_Hf": 0.32}, "Sn": {"effective_coordination_number": 4.82, "oxygen_bond_angstrom": 2.016, "share_of_its_oxygens_on_Si": 0.2, "share_of_its_oxygens_on_Hf": 0.3}}, "Si_O_Si_bridges": 41, "oxygens_on_one_Si": 14, "O_O_bonds": 0}, "structure_from_the_learned_potentials": {"cell_angstrom": [10.5, 10.5, 30.0], "elements": "O O Si Si O O O O O Si O O O Si Si Si O O Si O Si O O Si O Si O Si O O O O O O O Si Si O Si O Si Si Si O O O Si Si O Si O O O O Si O O Si O O O O O O Si O O O O O Si O Hf O O O O Hf Hf Hf O O O O O Hf O Hf O Hf O O O O Hf Hf O O Hf O O O Hf Hf Hf O O O O Hf O O Hf O O Hf Hf O O O O O O O O Hf O Hf O O O O Hf O O O Hf Hf O Hf O O Hf O O O Pm O Pm O O O O O O Pm Pm Pm O O O O Sn Pm Sn", "tags": "010111000101001111101011001110110110000000100001010000011011101101010011221212221111212121112222121211121222112221121122122111121112122122211212111111111111111111111", "positions_angstrom": [[4.548, 9.423, 6.51], [9.745, 3.524, 9.581], [1.286, 8.733, 9.119], [0.867, 0.955, 10.158], [5.534, 7.926, 18.378], [4.211, 0.574, 10.628], [8.358, 1.677, 8.681], [8.595, 7.397, 7.974], [8.01, 4.345, 7.786], [4.311, 6.784, 10.436], [7.079, 8.586, 6.021], [10.128, 1.15, 11.161], [4.397, 6.359, 8.897], [4.321, 5.8, 7.401], [4.166, 8.596, 14.056], [4.17, 7.052, 18.169], [8.708, 8.405, 10.405], [6.55, 5.114, 18.056], [9.943, 4.544, 10.808], [0.946, 1.65, 8.663], [9.349, 7.262, 9.436], [2.76, 8.645, 8.432], [6.395, 1.598, 10.076], [6.112, 6.495, 12.804], [8.089, 6.135, 5.794], [7.242, 4.876, 6.441], [6.368, 9.519, 10.902], [3.551, 1.984, 10.129], [4.523, 9.647, 12.824], [6.336, 0.711, 5.539], [5.597, 6.247, 11.272], [4.104, 8.372, 10.604], [6.229, 2.314, 7.578], [2.558, 8.469, 14.136], [3.701, 3.561, 10.559], [0.662, 1.818, 7.052], [0.393, 9.435, 6.445], [3.767, 2.085, 8.512], [6.037, 2.273, 5.98], [2.039, 2.406, 6.476], [8.977, 3.139, 8.25], [6.831, 1.205, 8.578], [4.78, 9.696, 11.234], [0.237, 0.528, 6.146], [6.647, 10.227, 7.958], [4.456, 2.57, 5.84], [3.451, 2.866, 7.095], [7.703, 8.896, 11.59], [1.895, 8.942, 6.003], [2.648, 4.561, 11.339], [9.952, 2.892, 6.967], [6.951, 3.549, 5.469], [3.434, 4.455, 7.377], [9.718, 8.455, 5.851], [8.378, 7.651, 6.386], [6.704, 5.263, 13.623], [10.46, 9.574, 14.734], [3.227, 8.516, 6.858], [8.312, 10.036, 12.547], [1.04, 4.524, 11.082], [8.34, 3.875, 16.232], [3.613, 6.975, 6.53], [0.908, 3.165, 13.96], [2.974, 6.097, 10.989], [6.135, 9.835, 6.46], [9.201, 5.891, 10.271], [0.512, 7.299, 9.296], [7.226, 7.708, 12.627], [0.296, 9.447, 8.058], [5.799, 5.492, 6.835], [2.04, 4.315, 14.164], [1.274, 9.844, 10.291], [1.462, 0.095, 23.002], [5.296, 8.849, 22.522], [7.27, 0.043, 16.281], [0.093, 0.099, 24.474], [9.263, 0.465, 20.36], [9.298, 1.845, 24.102], [1.461, 7.095, 23.0], [9.298, 8.843, 24.104], [2.73, 1.28, 16.413], [3.964, 3.367, 20.566], [4.26, 5.869, 19.408], [10.154, 6.961, 20.623], [5.342, 7.098, 24.48], [7.301, 7.004, 18.108], [8.153, 0.095, 24.53], [2.638, 5.126, 20.422], [2.573, 1.845, 22.718], [8.929, 5.457, 20.75], [0.783, 2.39, 18.479], [1.57, 0.27, 20.937], [0.094, 7.098, 24.475], [8.153, 3.596, 24.529], [4.046, 8.844, 24.105], [6.71, 7.095, 23.006], [2.82, 7.936, 18.52], [0.046, 5.351, 22.517], [9.646, 3.74, 17.866], [7.821, 1.845, 22.718], [1.256, 5.729, 14.243], [7.433, 7.049, 16.218], [2.254, 3.039, 17.01], [1.461, 3.595, 23.001], [2.465, 8.997, 20.244], [8.153, 7.094, 24.531], [5.342, 0.097, 24.479], [7.822, 5.346, 22.717], [2.255, 7.075, 20.985], [4.707, 1.387, 20.571], [7.824, 8.844, 22.718], [5.342, 3.597, 24.481], [4.045, 5.345, 24.107], [8.378, 2.081, 18.038], [6.839, 3.597, 20.781], [4.046, 1.844, 24.107], [5.35, 4.055, 19.19], [9.179, 5.63, 18.646], [0.047, 8.85, 22.518], [5.295, 5.35, 22.523], [9.549, 7.092, 14.088], [0.093, 3.596, 24.473], [2.901, 3.596, 24.529], [3.966, 3.569, 17.852], [0.477, 4.003, 16.485], [7.746, 1.86, 19.952], [1.442, 5.352, 18.89], [6.711, 0.094, 23.007], [5.812, 1.973, 19.006], [0.508, 7.363, 16.657], [8.709, 1.863, 14.205], [2.901, 0.095, 24.529], [0.41, 1.855, 20.346], [0.046, 1.85, 22.516], [2.575, 8.846, 22.714], [6.541, 0.434, 20.894], [9.298, 5.345, 24.103], [6.71, 3.596, 23.006], [5.295, 1.85, 22.523], [0.46, 7.068, 18.521], [7.598, 6.977, 20.744], [2.9, 7.095, 24.528], [9.232, 8.798, 20.477], [2.573, 5.346, 22.716], [9.114, 3.968, 12.056], [0.612, 8.917, 19.494], [0.317, 0.95, 13.634], [4.884, 9.219, 15.336], [4.808, 0.403, 16.849], [9.328, 3.328, 20.153], [3.026, 4.301, 12.874], [1.397, 3.558, 20.969], [4.099, 6.351, 16.756], [5.789, 2.438, 15.89], [3.861, 10.367, 19.691], [8.078, 8.832, 14.888], [5.393, 4.823, 15.713], [7.991, 1.824, 11.673], [2.091, 1.745, 10.854], [4.865, 7.131, 13.679], [8.789, 8.321, 18.644], [3.051, 4.02, 15.379], [7.7, 1.944, 15.989], [9.388, 4.799, 14.322], [0.83, 7.703, 14.743]]}, "structure_after_r2SCAN": {"cell_angstrom": [10.5, 10.5, 30.0], "elements": "O O Si Si O O O O O Si O O O Si Si Si O O Si O Si O O Si O Si O Si O O O O O O O Si Si O Si O Si Si Si O O O Si Si O Si O O O O Si O O Si O O O O O O Si O O O O O Si O Hf O O O O Hf Hf Hf O O O O O Hf O Hf O Hf O O O O Hf Hf O O Hf O O O Hf Hf Hf O O O O Hf O O Hf O O Hf Hf O O O O O O O O Hf O Hf O O O O Hf O O O Hf Hf O Hf O O Hf O O O Pm O Pm O O O O O O Pm Pm Pm O O O O Sn Pm Sn", "tags": "010111000101001111101011001110110110000000100001010000011011101101010011221212221111212121112222121211121222112221121122122111121112122122211212111111111111111111111", "positions_angstrom": [[4.548, 9.423, 6.51], [9.72, 3.504, 9.6], [1.286, 8.733, 9.119], [0.902, 0.966, 10.159], [5.683, 7.991, 18.336], [4.227, 0.57, 10.587], [8.358, 1.677, 8.681], [8.595, 7.397, 7.974], [8.01, 4.345, 7.786], [4.326, 6.8, 10.44], [7.079, 8.586, 6.021], [10.188, 1.184, 11.197], [4.397, 6.359, 8.897], [4.321, 5.8, 7.401], [4.166, 8.679, 14.031], [4.324, 7.127, 18.082], [8.738, 8.42, 10.399], [6.692, 5.186, 17.901], [9.975, 4.555, 10.79], [0.946, 1.65, 8.663], [9.355, 7.266, 9.431], [2.76, 8.645, 8.432], [6.437, 1.582, 10.097], [6.138, 6.566, 12.83], [8.089, 6.135, 5.794], [7.242, 4.876, 6.441], [6.346, 9.438, 10.797], [3.583, 1.99, 10.12], [4.604, 9.718, 12.807], [6.336, 0.711, 5.539], [5.624, 6.308, 11.291], [4.057, 8.379, 10.626], [6.229, 2.314, 7.578], [2.561, 8.487, 13.933], [3.747, 3.572, 10.508], [0.662, 1.818, 7.052], [0.393, 9.435, 6.445], [3.767, 2.085, 8.512], [6.037, 2.273, 5.98], [2.039, 2.406, 6.476], [8.977, 3.139, 8.25], [6.831, 1.205, 8.578], [4.79, 9.697, 11.205], [0.237, 0.528, 6.146], [6.647, 10.227, 7.958], [4.456, 2.57, 5.84], [3.451, 2.866, 7.095], [7.689, 8.931, 11.534], [1.895, 8.942, 6.003], [2.686, 4.556, 11.288], [9.952, 2.892, 6.967], [6.951, 3.549, 5.469], [3.434, 4.455, 7.377], [9.718, 8.455, 5.851], [8.378, 7.651, 6.386], [6.696, 5.321, 13.654], [10.474, 9.586, 14.575], [3.227, 8.516, 6.858], [8.25, 10.132, 12.453], [1.077, 4.513, 11.016], [8.493, 3.908, 16.106], [3.613, 6.975, 6.53], [1.027, 3.14, 13.961], [2.993, 6.101, 10.986], [6.135, 9.835, 6.46], [9.214, 5.89, 10.256], [0.512, 7.299, 9.296], [7.281, 7.77, 12.641], [0.296, 9.447, 8.058], [5.799, 5.492, 6.835], [2.144, 4.32, 14.106], [1.28, 9.856, 10.283], [1.599, 0.169, 22.894], [5.434, 8.923, 22.415], [7.364, 0.095, 16.046], [0.23, 0.173, 24.367], [9.406, 0.531, 20.244], [9.436, 1.919, 23.995], [1.598, 7.169, 22.893], [9.436, 8.918, 23.997], [2.915, 1.404, 16.422], [4.108, 3.434, 20.443], [4.408, 5.942, 19.328], [10.296, 7.023, 20.51], [5.479, 7.172, 24.373], [7.437, 7.09, 17.956], [8.291, 0.169, 24.423], [2.778, 5.2, 20.321], [2.711, 1.919, 22.611], [9.06, 5.535, 20.624], [0.921, 2.47, 18.374], [1.721, 0.356, 20.83], [0.231, 7.172, 24.368], [8.29, 3.67, 24.422], [4.183, 8.918, 23.998], [6.847, 7.169, 22.899], [2.962, 7.99, 18.439], [0.183, 5.425, 22.41], [9.776, 3.806, 17.749], [7.959, 1.92, 22.611], [1.32, 5.716, 14.124], [7.495, 7.241, 16.091], [2.412, 3.157, 16.961], [1.598, 3.669, 22.894], [2.606, 9.079, 20.124], [8.29, 7.168, 24.424], [5.479, 0.171, 24.372], [7.96, 5.42, 22.61], [2.381, 7.153, 20.881], [4.851, 1.458, 20.446], [7.961, 8.919, 22.611], [5.479, 3.671, 24.374], [4.183, 5.419, 24.0], [8.515, 2.106, 17.903], [6.983, 3.673, 20.672], [4.184, 1.918, 24.0], [5.51, 4.152, 19.089], [9.317, 5.696, 18.53], [0.184, 8.924, 22.411], [5.433, 5.424, 22.416], [9.605, 7.044, 14.08], [0.23, 3.671, 24.366], [3.038, 3.67, 24.422], [4.152, 3.697, 17.734], [0.612, 4.121, 16.401], [7.889, 1.918, 19.828], [1.598, 5.402, 18.784], [6.848, 0.168, 22.9], [5.955, 2.046, 18.887], [0.71, 7.439, 16.552], [8.819, 1.934, 14.056], [3.039, 0.169, 24.422], [0.548, 1.928, 20.232], [0.183, 1.924, 22.409], [2.712, 8.92, 22.607], [6.68, 0.508, 20.79], [9.435, 5.419, 23.996], [6.847, 3.67, 22.899], [5.432, 1.925, 22.416], [0.631, 7.14, 18.409], [7.747, 7.056, 20.665], [3.038, 7.169, 24.421], [9.38, 8.866, 20.357], [2.711, 5.42, 22.609], [9.175, 3.99, 12.065], [0.759, 8.986, 19.394], [0.33, 1.013, 13.524], [4.715, 9.343, 15.366], [4.959, 0.54, 16.737], [9.456, 3.383, 20.032], [3.095, 4.252, 12.803], [1.533, 3.627, 20.865], [4.263, 6.432, 16.674], [5.919, 2.508, 15.779], [4.0, 10.458, 19.552], [8.219, 8.879, 14.708], [5.493, 4.86, 15.677], [8.074, 1.88, 11.616], [2.124, 1.759, 10.853], [4.918, 7.237, 13.696], [8.945, 8.369, 18.54], [3.196, 4.109, 15.306], [7.819, 1.992, 15.855], [9.58, 4.754, 14.26], [0.887, 7.719, 14.614]]}, "notes_on_the_results": {"known_limit": "Where our DFT code holds a lanthanide's 4f shell in the core, it uses pslibrary's PAW files with an added f projector. That projector was set by agreement with VASP, so a repeat in VASP isn't wholly independent. "}, "run_times": ["melt and quench of 2 cells with the learned potential PET-MAD, 64 runs (165 atoms): 2,199 to 6,314 s each on 4 vCPUs (AMD EPYC, Intel Xeon).", "r²SCAN relaxation in our DFT code, 126 runs (165 atoms): 157 to 1,215 s each on 16 vCPUs (AMD EPYC, Intel Xeon).", "HSE06 single point in our DFT code, 4 runs (165 atoms): 413 to 1,012 s each on 16 vCPUs (AMD EPYC, Intel Xeon)."]}